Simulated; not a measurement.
{"formula": "Y3MgAu4", "space_group": "R-3m", "property": "electric field gradients and quadrupole couplings", "method": {"name": "r²SCAN", "program": "dft", "known_error": "These runs use's own PAW data, which differ from the ground state's."}, "notes": ["The gradients are for atoms at rest. Vzz is the tensor's principal value of largest size. A coupling is the size of eQVzz/h, for the isotope's tabulated quadrupole moment Q (Stone, IAEA, INDC(NDS)-0833, 2021). A site's number counts its element's sites in the structure's order.", "Spin–orbit coupling is left out, which can move the gradients at and beside Au. In our tests it moved some heavy elements' by next to nothing, and Bi's in Bi₂Se₃ by over half."], "caution": "Some of these results are doubtful; see the notes after them.", "structure": {"cell": {"a": 4.98, "c": 24.512}, "sites": [["Y", "3a", 0, 0, 0], ["Y", "6c", 0, 0, 0.2442], ["Mg", "3b", 0, 0, 0.5], ["Au", "6c", 0, 0, 0.1225], ["Au", "6c", 0, 0, 0.3719]], "relaxed_in": "r²SCAN", "starting_structure": "a calculated one from the Alexandria database"}, "values": {"sites": {"Y1": {"Vzz_1e21_V_per_m2": null}, "Y2": {"Vzz_1e21_V_per_m2": 0.24, "asymmetry": 0.0}, "Mg": {"Vzz_1e21_V_per_m2": 0.35, "asymmetry": 0.0, "isotope": "25Mg", "quadrupole_coupling_size_MHz": 1.67, "highest_NQR_line_MHz": 0.502}, "Au1": {"Vzz_1e21_V_per_m2": 3.37, "asymmetry": 0.0, "Vzz_axis": "along c (towards a neighbouring Y)", "isotope": "197Au", "quadrupole_coupling_size_MHz": 44.6, "highest_NQR_line_MHz": 22.3}, "Au2": {"Vzz_1e21_V_per_m2": -3.87, "asymmetry": 0.0, "Vzz_axis": "along c (along its bonds to Mg and Y)", "isotope": "197Au", "quadrupole_coupling_size_MHz": 51.2, "highest_NQR_line_MHz": 25.6}}}, "ground_state": {"method": "r²SCAN", "program": "dft", "energy_above_hull_meV_per_atom": 27, "magnetic_order": "none"}, "notes_on_the_results": {"notes": ["In 10²¹ V/m², Vzz comes out as −0.23 (asymmetry 0.00) at Y1. That isn't given as a value, since it changes much with the k-points.", "At Au1, a coarser mesh of k-points changes the gradient by 7%.", "By Löwdin's projections in the DFT code, Au1's d orbitals hold 9.64 electrons, and dxy + dx²−y² − (dxz + dyz)/2 − dz² is +0.02, with z along the axis of Vzz; Au2's d orbitals hold 9.63 electrons, and dxy + dx²−y² − (dxz + dyz)/2 − dz² is −0.01, with z along the axis of Vzz. These counts move charge from anions to cations, so they compare only between sites with like neighbours, and to about 0.03 electron. A positive imbalance makes Vzz more positive, but uneven p orbitals, which aren't counted, often outweigh it.", "The gradient at Au1 and Au2 is less sure than the known error says. Those of linear gold(I) were 11 to 38% too small, and those of square-planar gold(III) up to 1.9 mm/s off, most of all where the measured one is near zero.", "At Y2 and Mg, a coarser mesh of k-points may change the gradient by up to a quarter, or by 0.04 × 10²¹ V/m² where it is small."]}, "run_times": {"this_property": ["r²SCAN single point with electric field gradients (8 atoms, 2,704 k-points): 68 s on 4 vCPUs (Intel Xeon).", "r²SCAN single point with electric field gradients on a coarser k-mesh as a check (8 atoms, 1,323 k-points): 87 s on 4 vCPUs (Intel Xeon).", "r²SCAN single point (8 atoms, 500 k-points): 16 s on 4 vCPUs (AMD EPYC).", "Together these used 11 vCPU-minutes."]}}